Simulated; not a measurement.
{"formula": "Ni14PdCu", "space_group": "Amm2", "property": "magnetocrystalline anisotropy and orbital moments", "method": {"name": "r²SCAN with spin–orbit coupling, in the projected form, by second variation, summed by tetrahedra, without the spins' canting", "program": "dft", "known_error": "On 20 ferromagnetic metals in our tests, given their measured structures and orders, it had the measured easy direction for 16 and the anisotropy constant within a factor of two for 10, but another order can reverse its sign. r²SCAN has no unique form for spins that can tilt. On 60 random magnets with small cells, in the DFT code but with smearing, older PAW data and coarser k-meshes, the spin–orbit part in its multicollinear form, which we trust less, differed from the projected form's by a median of 21%, and had the other sign for 6."}, "notes": ["The anisotropy is for 0 K, and includes the dipolar energy. We haven't tested the orbital moments against measurements.", "An element's sites are numbered as they come in the structure.", "The remaining notes are on the crystal's structure and ground state.", "r²SCAN can give a metal moments that are too large, or that the real one lacks, and can choose the wrong order."], "caution": "Some of these results are doubtful; see the notes after them.", "values": {"anisotropy_constant_MJ_per_m3": 0.091, "anisotropy_energy_meV_per_magnetic_atom": 0.0071, "easy_axis": "b", "hard_axis": "c", "direction_is_clear_of_the_k_point_error": false, "spin_magnetisation_T": 0.73, "orbital_moments_μB": {"spins along b": {"Ni1": 0.044, "Ni2": 0.054, "Ni3": 0.058, "Ni4": 0.057, "Ni5": 0.047, "Ni6": 0.05, "Ni7": 0.057, "Pd": 0.018, "Cu": 0.004}, "spins along a": {"Ni1": 0.044, "Ni2": 0.05, "Ni3": 0.055, "Ni4": 0.057, "Ni5": 0.049, "Ni6": 0.046, "Ni7": 0.055, "Pd": 0.015, "Cu": 0.0}}}, "structure": {"cell": {"a": 8.152, "b": 4.978, "c": 8.636}, "sites": [["Ni", "2a", 0, 0, 0], ["Ni", "2a", 0, 0, 0.5003], ["Ni", "4c", 0.2451, 0, 0.1634], ["Ni", "4c", 0.2488, 0, 0.6652], ["Ni", "4d", 0, 0.2501, 0.7488], ["Ni", "4e", 0.5, 0.2489, 0.0824], ["Ni", "8f", 0.2432, 0.2471, 0.9169], ["Pd", "2b", 0.5, 0, 0.3324], ["Cu", "2b", 0.5, 0, 0.833]], "relaxed_in": "r²SCAN", "starting_structure": "a calculated one from the Alexandria database"}, "ground_state": {"method": "r²SCAN", "program": "dft", "energy_above_hull_meV_per_atom": 58, "magnetic_order": "ferromagnetic"}, "notes_on_the_results": {"notes": ["Spin–orbit coupling is added to the collinear state by second variation. In r²SCAN the spin moments within atomic spheres are Ni1 0.81, Ni2 0.82, Ni3 0.88, Ni4 0.88, Ni5 0.80, Ni6 0.74, Ni7 0.86, Pd 0.24, Cu 0.03 μB.", "The easiest direction comes out as b. Spins along a cost 0.0071 meV per magnetic atom more, and along c, the hardest, 0.0165. The barrier between the first two is K = 0.091 MJ/m³, to within about 0.070 from the k-points and how they are summed. K is too near its error, so which direction is easier isn't settled.", "In meV per magnetic atom, the energy along a less that along b is made of +0.0170 from spin–orbit coupling in second variation with smearing, −0.0109 from removing the smearing and +0.0010 from the dipolar fields between the atoms (without a sample's shape). Half the change in each element's spin–orbit energy is Ni +0.0161, Pd −0.0025, Cu +0.0025. That splits what two elements cause together equally between them, and would add up to the first part if second order were exact. The shares leave out what removing the smearing adds, so they are at best a rough guide to which element causes the anisotropy.", "Orbital moments are means over a site's atoms, projected on orthogonalised (Löwdin) atomic orbitals, in second variation, and positive where parallel to the atom's spin.", "The anisotropy field 2|K|/M would be 0.315 T and the hardness 0.47, but no field, magnetic hardness or energy product is given as a value, since K's sign isn't settled.", "The dipolar part is summed over the spin density of the run without spin–orbit coupling. It leaves out each atom's field on itself, taking an atom to be all the points that lie nearest to it.", "In its projected form, r²SCAN sees the spin density only along the direction that is being tested, so a tilt of the spins away from that direction has no exchange field. Symmetry lets the spins cant when they lie along some of these directions. The projected form leaves out the energy of that canting, which can exceed the whole anisotropy, and reverse its sign.", "The finest k-mesh has 6,912 points. The directions' energies are summed on it by tetrahedra, which have no smearing but converge more slowly with the k-mesh. The density, the spin and orbital moments and the elements' shares have a Gaussian smearing of 0.1 eV. The PAW data and the cutoff, of 528 eV, are the defaults of the DFT code."]}, "run_times": {"this_property": ["r²SCAN single point (16 atoms, 256 k-points, spin-polarised): 1.9 min on 8 vCPUs (Intel Xeon).", "NumPy and SciPy, dipolar sum over the spin density: 8 s on 8 vCPUs (Intel Xeon).", "r²SCAN single point with force-theorem magnetic anisotropy, continued from the converged state, 2 runs (16 atoms, 256 k-points, spin-polarised): 9.8 min (2,048-point k-mesh for the non-self-consistent bands) and 27 min (6,912-point k-mesh for the non-self-consistent bands) on 8 vCPUs (Intel Xeon).", "Together these used 5.1 vCPU-hours."]}}